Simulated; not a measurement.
{"fragment": "SiH3SiH2SiH2", "formula": "Si3H7", "covered_by": "Si*, 25 in the cell, or 15.8 a nm²", "face": "PtSi(011)", "about": "Part of a network of reactions for the thermal atomic layer deposition of PtSi on itself. The slab was cut from the crystal at rev-vdW-DF2's lattice (a = 5.657, b = 3.626, c = 5.967 Å), and is 8.2 Å thick, with its lowest 50% of atoms held and Si outermost. In rev-vdW-DF2 it had the lowest surface energy of 37 endings of 9 low-index faces that aren't polar, each in its smallest cell, at chemical potentials midway between those of the film's equilibria with its two neighbouring solids. In rev-vdW-DF2's tests of this slab with Cl, CO and an adatom, a finer k-mesh than the energies' moved an energy of adsorption by up to 0.02 eV (1.4%), and more held layers by 0.11 eV (9.7%), where the percentages are of those energies' mean size.", "method": "Plane-wave PAW DFT in our DFT code. rev-vdW-DF2 made the structures and vibrations, from starts that learned potentials proposed, and r²SCAN+rVV10, optB88-vdW and RPBE are single points on those structures. optB88-vdW is close kin to rev-vdW-DF2, so their agreement shows little. RPBE has no dispersion, so it binds large fragments too weakly, to the slab and to each other. A star marks what is adsorbed. Energies are electronic, with no zero-point energy unless they say so. PET-MAD ran with D3 dispersion. The slab is Pt48Si48, with its lowest 48 atoms held, in a cell of 1.58 nm² by 30 Å, with a dipole correction. Its k-mesh is 2×2 shifted for structures and 2×2 shifted for energies, which are extrapolated from a Gaussian smearing of 0.2 eV. Each energy had a search for lower electronic states. rev-vdW-DF2's also tested for a magnet, and the other methods have spin only where it found one. In a bond or a structure the slab's atoms are marked (s) and the layer's (l), and z is from the slab's highest atom under the layer alone. Atoms count as bonded within 1.22 times the sum of their covalent radii plus 0.1 Å, and hollows of different stacking aren't told apart. Wavenumbers are with the slab held still, so by the reduced mass the stretch of a bond to one of its atoms is too low, by up to about half where that atom is much the lighter. The layer is held still too, so the stretch of a heavy atom's bond to one of its light atoms can be several times too low. The layer serves as the surface. Its atoms stay near their places in the lowest arrangement found in which all touch the slab, and none of the slab's moves by over about 1.8 Å. Each energy is taken against that layer alone. Whatever the equation names is added to the whole layer. Whether such a layer would form, or last at a process's temperature, isn't tested here.", "the_layer_alone_in_rev-vdW-DF2": {"copies_by_their_bonds": {"Si to 1 Pt and 1 Si": 13, "Si to 1 Si": 7, "Si to 1 Pt and 2 Si": 2, "Si to 2 Pt and 1 Si": 2, "no bond to the slab": 1}, "contacts_of_bonding_length_between_copies": {"Si–Si": 39}, "it_rebuilds_the_face": "It moves atoms of the slab by up to about 0.8 Å."}, "known_errors": ["Against 9 binding energies of H, O and small molecules on Ru, Rh and Ir, derived from measurements, the mean absolute error was 0.33 eV (29% of the mean size) in rev-vdW-DF2, 0.49 (43%) in r²SCAN+rVV10, 0.33 (29%) in optB88-vdW and 0.29 (25%) in RPBE. In rev-vdW-DF2, all of them were too strong. RPBE's error is mostly that of NH₃ and two alkanes, which it binds too weakly or not at all. In rev-vdW-DF2, 7 differences between them of over 0.2 eV (0.61 on average) were 25% off, and 100% had the right sign. So rev-vdW-DF2 missed our pass mark (0.2 eV and 25%, with differences under 50% off and 85% right in sign). Trends between faces are barely tested. No measured case had a halogen, a precursor or a large ligand, or was on Mo or a compound.", "That check is of clean faces. Among spectators only two values were checked, water's binding among O on Ru and CO's barrier to burning among O on Rh (with 0.44 of a layer, against the measured 0.5), and the mean absolute error was 0.18 eV (20% of the mean size) in rev-vdW-DF2, 0.33 (37%) in r²SCAN+rVV10, 0.18 (21%) in optB88-vdW and 0.27 (30%) in RPBE. These are too few for a pass.", "A lower arrangement may exist. A fragment that is no step's reactant has seldom had such a start.", "Of 161 random states and tops on covered faces, a search twice as long from another seed found one lower by over 0.1 eV for 29 (18%), by 1.12 eV at most, and only a higher one for 25. It found one for 1 of the 2 that had none.", "In 14 random cases with no spin in the narrower cells, VASP's r²SCAN+rVV10 gave the saddles' heights over their two ends within 0.008 eV of this program's on average (1.0% of their mean size), and 0.04 eV at worst."], "search": "The learned potential PET-MAD relaxed 112 starts, and then 64 changes to the lowest. Another learned potential relaxed the lowest again, with more starts. DFT relaxed 5 of the proposed structures.", "reaction": "3 SiH4(g) → SiH3SiH2SiH2* + 2.5 H2(g)", "its_energy_eV": {"covered": {"rev-vdW-DF2": -1.12, "r²SCAN+rVV10": -1.03, "optB88-vdW": -1.28, "RPBE": -0.2, "range": "1.08 eV, 119% of their mean size (0.25 eV without RPBE)", "signs": "agree"}, "clean": {"rev-vdW-DF2": -1.06, "r²SCAN+rVV10": -1.19, "optB88-vdW": -1.08, "RPBE": -0.27}}, "rise_from_the_clean_face_eV": {"rev-vdW-DF2": -0.07, "r²SCAN+rVV10": 0.16, "optB88-vdW": -0.2, "RPBE": 0.06, "range": "0.36 eV, 294% of their mean size (0.36 eV without RPBE)", "signs": "differ"}, "in_rev-vdW-DF2": {"bonded": "Si to 1 Si", "bonded_on_the_clean_face": "Si to 1 Si", "bonds_to_the_slab_Å": {"Si1–Si(l)": [2.35]}, "own_bonds_Å": {"Si1–H2": 1.5, "Si1–H3": 1.5, "Si1–Si4": 2.36, "Si4–H5": 1.5, "Si4–H6": 1.5, "Si4–Si7": 2.35, "Si7–H8": 1.49, "Si7–H9": 1.5, "Si7–H10": 1.49}, "bader_charge_e": 0.09, "bader_charges_e": {"Si1": 1.34, "Si4": 1.28, "Si7": 1.95}, "work_function_eV": {"the_layer_alone": 4.58, "with_it": 4.61}, "wavenumbers_cm-1": "34 40 55 64 77 97 102 268 317 364 382 445 479 491 604 620 669 710 840 875 892 909 914 2106 2115 2124 2130 2137 2149 2157", "structure_Å": "Si1 0.00 0.00 4.90; H2 -0.66 1.15 5.59; H3 1.35 -0.19 5.51; Si4 -1.29 -1.96 5.13; H5 -1.46 -2.62 3.80; H6 -0.55 -2.92 6.01; Si7 -3.42 -1.58 6.04; H8 -3.31 -0.88 7.36; H9 -4.25 -0.74 5.12; H10 -4.12 -2.89 6.25; Si(l) 0.28 0.60 2.64"}, "doubts": ["Some of these results are doubtful; see the notes after them."], "notes_on_the_results": {"doubts": ["SiH3SiH2SiH2* moves distant atoms of the slab or the layer by up to 0.83 Å, so its energy may include a change of the face itself."]}, "run_times": ["a search for a fragment's layers with the learned potential PET-MAD (124 atoms): 2,722 s on 16 vCPUs (AMD EPYC).", "anneals by molecular dynamics, and relaxations with a learned potential, and not DFT (121 atoms): 119 s on one shared H100.", "relaxations with a learned potential, and not DFT, 2 runs (121 to 131 atoms): 1 to 20 s each on one shared H100.", "rev-vdW-DF2 relaxation of a slab in our DFT code, 10 runs (121 to 131 atoms): 116 to 800 s each on 16 vCPUs (AMD EPYC, Intel Xeon).", "rev-vdW-DF2 single point on a slab in our DFT code, with a search for lower electronic states, 4 runs (121 to 131 atoms): 53 to 506 s each on 16 vCPUs (AMD EPYC).", "a search for a fragment's poses with the learned potential PET-MAD (131 atoms): 642 s on 16 vCPUs (AMD EPYC).", "r²SCAN+rVV10 single point on a slab in our DFT code, with a search for lower electronic states, 2 runs (121 to 131 atoms): 301 to 326 s each on 16 vCPUs (AMD EPYC).", "optB88-vdW single point on a slab in our DFT code, with a search for lower electronic states, 2 runs (121 to 131 atoms): 74 to 125 s each on 16 vCPUs (Intel Xeon).", "RPBE single point on a slab in our DFT code, with a search for lower electronic states, 2 runs (121 to 131 atoms): 65 to 116 s each on 16 vCPUs (AMD EPYC, Intel Xeon).", "rev-vdW-DF2 force constants of an adsorbate by finite differences in our DFT code, 2 runs (131 atoms): 1,102 to 2,591 s each on 16 vCPUs (Intel Xeon)."]}